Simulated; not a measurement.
{"formula": "MgSiO3", "space_group": "C2/c", "property": "point defect", "of": {"defect": "F on O's site", "site": ["O", "8f", 0.1211, 0.2656, 0.1322]}, "method": {"name": "r²SCAN supercell at one k-point, searched from several starting structures in PBEsol, corrected for its size, and set against HSE06's band edges", "program": "VASP 6.6.1, with our DFT code for the band edges and the permittivity, and pydefect 0.10.1 for the correction", "known_error": "Twenty donors' levels were 0.15 eV from measured ones on average, but the seven deeper than 0.1 eV were 0.4 off and the worst 1.4; formation energies were 0.5 eV off for Schottky and Frenkel pairs, nearly all in halides, and a like calculation of neutral oxygen vacancies was 0.8 eV off."}, "notes": ["Charges from +1 to −1 were calculated, in a supercell of 80 atoms whose images lie 9.6 Å apart. There, at one mean-value k-point, away from Γ, VASP relaxed twelve defect structures with PBEsol, and then, with r²SCAN, the best at each charge that the defect held. A relaxation stops, often at its first step in the second functional, once it is predicted to gain under 4 meV more in the first or 8 meV in the second, and that gain is counted. One that runs out of steps may have up to 50 meV left. The size correction (after Kumagai and Oba) uses a static permittivity of 6.1 to 8.3 by axis. Of three sites it is on the one that is lowest at a charge of +1, by 0.36 and 1.21 eV in PBEsol. Its other charges were started only there, and on another site its levels may differ.", "The remaining notes are on the crystal's structure and ground state.", "A real form can lie above another if it is made at high pressure or temperature. DFT can also misrank two forms, as r²SCAN puts rutile above anatase, and hcp Co above bcc.", "The gap in r²SCAN is typically 20 to 30% too narrow, by our tests."], "caution": "Some of these results are doubtful; see the notes after them.", "values": {"host_band_gap_eV": 6.64, "stable_charges": null, "transition_levels": [{"charges": "+1/0", "above_valence_band_eV": null, "below_conduction_band_eV": null}, {"charges": "0/-1", "above_valence_band_eV": null, "below_conduction_band_eV": null}], "formation_energy_with_fermi_level_at_valence_band_top_eV": {"+1": -2.68, "0": null, "-1": 7.98}, "formation_energy_with_fermi_level_in_mid_gap_eV": 0.64, "growth_for_these_energies": {"favours_the_defect": "most", "chemical_potentials_from_elements_at_0_K_eV": {"F": -5.08, "O": -4.53}, "in_equilibrium_with": ["elemental Si", "solid SiO₂ from the Materials Project", "solid Mg₂SiO₄ from the Materials Project", "solid Mg₇Si₈O₂₂F₂ from the Materials Project"]}, "unpaired_electrons": {"+1": 0, "0": 1, "-1": 0}}, "structure": {"cell": {"a": 9.39, "b": 8.818, "c": 4.993, "beta": 102.45}, "sites": [["Mg", "4e", 0, 0.0958, 0.25], ["Mg", "4e", 0, 0.7286, 0.25], ["Si", "8f", 0.2017, 0.4095, 0.2853], ["O", "8f", 0.1211, 0.2656, 0.1322], ["O", "8f", 0.1218, 0.0916, 0.6408], ["O", "8f", 0.1469, 0.4419, 0.5785]], "relaxed_in": "r²SCAN", "starting_structure": "a calculated one from the Materials Project"}, "ground_state": {"method": "r²SCAN", "program": "our DFT code", "energy_above_hull_meV_per_atom": 9, "magnetic_order": "none"}, "notes_on_the_results": {"notes": ["Aligned by the mean electrostatic potential, HSE06's valence-band top lies 0.88 eV below r²SCAN's, and its conduction-band bottom 0.20 eV above r²SCAN's, whose gap is 5.55 eV with the supercell's settings. Unless it is said below, a deep level stays put while those edges move, so its depth changes by that edge's shift.", "The charges' crossing (+1/−1) lies 5.33 eV above the valence-band top.", "At a charge of +1, it has 1 Si at 1.66 Å and 2 Mg at 2.19 to 2.28 Å, where O had 1 Si at 1.59 Å and 2 Mg at 2.00 to 2.04 Å. At a charge of −1, it has 1 Si at 1.85 Å and 2 Mg at 1.91 to 2.16 Å, where O had 1 Si at 1.59 Å and 2 Mg at 2.00 to 2.04 Å, and lies 0.3 Å off the site, and one Si atom has moved 0.9 Å towards the defect's site. At a charge of 0 the defect has the localised electron. 42% of its orbital is on one Si, with 16% on one F and 23% in all on two O nearby. The Si's 3 bonds to O, of 1.58 to 1.63 Å, lengthen by between 0.05 and 0.09 Å, and its bond to F, of 1.66 Å, lengthens by 0.39 Å. The Si moves 0.22 Å relative to those neighbours.", "These energies put the crystal 2 meV per atom above its competing phases of other formulas, which is within the functional's error, so it is taken as level with them, which narrows the chemical potentials' range or fixes them.", "The following capture's numbers are only for information, and aren't settled, since the energy of one of its two charges isn't. At a charge of 0 the defect can capture a hole from the valence-band top, which frees 4.96 eV. The atoms then move, by 3.2 amu^½ Å in mass-weighted distance, and give 2.90 eV to phonons, so the emission peaks at 2.06 eV. Of that relaxation, 0.45 eV is the correction for the cell's size, mostly for the ions' polarisation beyond it. The motion and its forces are only those within the cell. By the forces that set off that motion, the phonons' mean energy is 62 meV, and so the Huang–Rhys factor is 47. That makes the band 1.00 eV wide at half its height in the cold, and 1.09 eV at 300 K. The two states' parabolas cross 0.37 eV up, which is the classical barrier to capture without light. Any error in HSE06's gap passes into these energies.", "At a charge of 0 the electron is loosely trapped. In our tests such ones came out up to 1.1 eV deeper than in HSE06, so that charge's energy and levels aren't settled.", "These numbers aren't settled, and are only for information. The charges that came out stable are +1, 0 and −1. With the Fermi level at the valence-band top, the formation energy came out at 2.28 eV at a charge of 0. A localised carrier's energy is from an orbital of the distorted cell without it, and moves with its band edge from r²SCAN to HSE06. Counted from the valence-band top, the runs put the level (+1/0) at 4.96 eV and the level (0/−1) at 5.70 eV.", "F₂ and O₂ are taken as no richer than at 1000 K and 1 bar, and all else is at 0 K. With the Fermi level less than 2.68 eV above the valence-band top its energy is below zero, so it would form until it had pushed the Fermi level back.", "Only the nearest neighbours are listed, so longer bonds may be left out. HSE06 often makes so wide a gap too narrow, by a few tenths of an eV or, in the widest, by over 2 eV, so levels may lie further from one edge or both than is given, and one just inside the true gap may be missed. The edges' error also passes into the formation energies of charged states, and of those with a shallow or localised carrier.", "The remaining notes are on the crystal's structure and ground state.", "The crystal lies 9 meV per atom above another structure of this formula, a measured one (COD 1548551) in space group P2_1/c."]}, "run_times": {"this_property": ["Our DFT code, r²SCAN single point (20 atoms, 48 k-points): 9 s on 4 vCPUs (AMD EPYC).", "Our DFT code, HSE06 single point with band energies (20 atoms, 36 k-points, bands at 1 k-point): 38 s on 16 vCPUs (AMD EPYC).", "Our DFT code, r²SCAN single point with band energies (20 atoms, 90 k-points, bands at 4 k-points): 12 s on 4 vCPUs (AMD EPYC).", "Our DFT code, r²SCAN DFPT Γ-point phonons, permittivity and Born charges with their ground state (20 atoms, 48 k-points, further k-points of its own for the field's response): 43 s on 16 vCPUs (AMD EPYC).", "pydefect, finite-size charge corrections, 14 runs: 2 to 5 s each on 4 vCPUs (AMD EPYC), summing to 43 s.", "Its runs, timed or not, include those on the perfect crystal, and any on an element, but not those behind its hull of competing phases."]}}